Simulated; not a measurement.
{"formula": "Sc2Mg8Ag", "space_group": "P4/mmm", "property": "optical response and colour of a metal", "method": {"name": "r²SCAN", "program": "dft", "known_error": "In our tests on 21 metals, its reflectance near 633 nm missed the measured one by 4 percentage points in the median, but by 19 to 28 in copper, TiN and AuAl₂, and in an earlier test by 38 in VN."}, "notes": ["The spectrum is that of independent particles, without local fields or spin–orbit coupling. The free electrons' damping isn't calculated, but taken as 0.1 eV. The transitions between bands are smeared by 0.1 eV, and their lifetimes, which would smooth peaks and dips, are left out.", "A reflectance is a flat surface's at normal incidence, and the colour is that of its mirror reflection in daylight. They and ε are means over polarisations. The film is free-standing and has that mean ε, and the sunlight is AM1.5G. The sphere is far smaller than the wavelength, and a value for a range is a mean over photon energy. The dip is the lowest clear local minimum from 390 to 750 nm, and its place is only rough.", "The lowest plasmon is taken as the first energy at which ε₁ rises through zero with an ε₂ under 2, or under 5 if that zero is sharp. The strongest peak of energy loss can lie far higher. Over 8 eV ε₁ often grazes zero, so the plasmon can be many eV wide, and another zero could have counted. Its energy hasn't been tested against measurement."], "values": {"unscreened_plasma_energy_of_free_electrons_eV": 4.04, "least_unscreened_plasma_energy_over_polarisations_eV": 3.74, "polarisation_of_plasmon_and_onset": "across c", "lowest_plasmon_eV": 10.81, "interband_onset_eV": null, "reflectance_percent": {"450 nm": 61, "550 nm": 59, "633 nm": 60, "650 nm": 61}, "permittivity_at_633_nm": {"ε1": -5.8, "ε2": 16}, "dip_in_reflectance": {"wavelength_nm": 580, "reflectance_percent": 57}, "interband_ε2": {"0.5 eV": 87, "0.75 eV": 53, "1 eV": 34, "1.25 eV": 28, "1.5 eV": 21, "2 eV": 16, "3 eV": 11, "5 eV": 3.3}, "plasmonic_quality_−ε1/ε2_at_633_nm": 0.36, "colour_CIELAB": {"L*": 81, "a*": 0, "b*": -2, "C*": 2}, "sunlight_absorbed_by_an_opaque_piece_percent": 35, "daylight_through_a_10_nm_film_percent": 25, "width_of_hyperbolic_range_eV": 0.0, "absorption_of_a_small_sphere_in_water_um2_per_um3": {"400 to 700 nm": 18, "700 to 1350 nm": 5.1}, "mean_interband_ε2_from_800_to_2500_nm": 41}, "structure": {"cell": {"a": 4.763, "c": 10.998}, "sites": [["Sc", "2g", 0, 0, 0.3184], ["Mg", "2e", 0, 0.5, 0.5], ["Mg", "2h", 0.5, 0.5, 0.3239], ["Mg", "4i", 0, 0.5, 0.1366], ["Ag", "1a", 0, 0, 0]], "relaxed_in": "r²SCAN", "starting_structure": "a calculated one from the Alexandria database"}, "ground_state": {"method": "r²SCAN", "program": "dft", "energy_above_hull_meV_per_atom": 31, "magnetic_order": "none"}, "notes_on_the_results": {"notes": ["The free electrons' plasma energy is 4.04 eV (4.2 across c and 3.7 along c). The plasmon is given for light polarised across c, where the crystal conducts best. With the transitions between bands, the lowest plasmon lies at 10.81 eV, where that polarisation's ε₁ rises through zero and ε₂, with the free electrons' part, is 0.31.", "For light polarised across c, the ε₂ of the transitions between bands is already over 1 at 0.3 eV, the lowest energy that is looked at, so no onset is given. A clear window, in which it stays under 1 just above the plasmon, is looked for only where the plasmon lies under 5 eV.", "At 633 nm, depending on the polarisation, it reflects 57% across c and 66% along c, a contrast of 9 points.", "The absorption of a small sphere of it in water has no strong, clear peak between 0.5 and 5 eV, but rises to 141 μm² per μm³ by 5 eV. The sphere's plasmon needs ε₁ near −3.5 and a small ε₂."]}, "run_times": {"this_property": ["r²SCAN single point with independent-particle optics (11 atoms, 256 k-points, 128-point k-mesh for the optics, 144 bands, k·p interpolation between the k-points): 1.8 min on 4 vCPUs (AMD EPYC)."]}}